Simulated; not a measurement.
{"formula": "AgInO2", "space_group": "P6_3/mmc", "property": "Seebeck coefficient against doping and temperature", "of": {"carriers": "electrons"}, "method": {"name": "Boltzmann equation at a constant relaxation time, on r²SCAN's bands with spin–orbit coupling", "program": "The DFT code and BoltzTraP2 26.3.1", "known_error": "In our tests on 18 doped crystals with gaps under 1 eV in r²SCAN, it missed 76 measured coefficients by 24 μV/K in the median, and nine in ten by under 100. Our checks add no k-points between the lines that a note describes, so a value can occasionally be off by several times what they show, above all where many bands cross near an edge, as in a supercell."}, "notes": ["Each mass is that of one parabolic band with as many electrons and the same conductivity or Seebeck coefficient. Those are of the electrons alone, and count the undoped crystal's own among them.", "The values without an axis are for grains of all orientations side by side.", "While one sign of carrier conducts, the coefficient depends on how the relaxation time changes with energy, and not on its length. The second set of values has scattering in proportion to the density of states, which in doped crystals missed measurements by more, nearly always falling short, and sometimes had the wrong sign.", "The highest power factor is sought among the dopings of 10¹⁷ to 10²¹ per cm³ that give the coefficient the carriers' own sign, and leave the Fermi level within 0.5 eV of the gap.", "Doping only moves the Fermi level in the static crystal's bands, which is crude at 10²¹ per cm³. Phonon drag and polarons are left out, and whether the crystal can be so doped or so heated isn't calculated.", "The remaining notes are on the crystal's structure and ground state.", "r²SCAN puts Cu's and Ag's filled d levels too high, so such a compound's gap is typically 0.8 to 1.5 eV too narrow, and can close."], "caution": "Some of these results are doubtful; see the notes after them.", "values": {"net_doping_per_cm3": [1e+18, 1e+19, 1e+20, 1e+21], "seebeck_coefficient_microvolt_per_K": {"300 K": [-349, -165, -47, null], "600 K": [-434, -247, -90, null], "900 K": [-274, -286, -127, null]}, "seebeck_coefficient_with_scattering_by_density_of_states_microvolt_per_K": {"300 K": [-305, -126, -28, null], "600 K": [-390, -200, -56, null], "900 K": [-352, -245, -84, null]}, "seebeck_coefficient_by_axis_microvolt_per_K": {"a": {"300 K": [-350, -165, -46, null], "600 K": [-432, -246, -89, null], "900 K": [-236, -281, -125, null]}, "c": {"300 K": [-349, -164, -49, null], "600 K": [-437, -248, -91, null], "900 K": [-334, -292, -129, null]}}, "conductivity_over_relaxation_time_1e18_per_ohm_m_s": {"300 K": [0.085, 0.84, 7.8, null], "600 K": [0.084, 0.82, 7.6, null], "900 K": [0.25, 0.83, 7.5, null]}, "conductivity_over_relaxation_time_by_axis_1e18_per_ohm_m_s": {"a": {"300 K": [0.076, 0.75, 6.9, null], "600 K": [0.075, 0.73, 6.7, null], "900 K": [0.23, 0.74, 6.6, null]}, "c": {"300 K": [0.1, 1.0, 9.6, null], "600 K": [0.1, 1.0, 9.5, null], "900 K": [0.29, 1.0, 9.3, null]}}, "undoped_seebeck_coefficient_microvolt_per_K": {"600 K": -372, "900 K": -232}, "undoped_seebeck_coefficient_with_scattering_by_density_of_states_microvolt_per_K": {"600 K": -563, "900 K": -369}, "undoped_seebeck_coefficient_by_axis_microvolt_per_K": {"a": {"600 K": -311, "900 K": -180}, "c": {"600 K": -471, "900 K": -316}}, "undoped_conductivity_over_relaxation_time_1e18_per_ohm_m_s": {"600 K": 0.013, "900 K": 0.22}, "undoped_conductivity_over_relaxation_time_by_axis_1e18_per_ohm_m_s": {"a": {"600 K": 0.012, "900 K": 0.2}, "c": {"600 K": 0.014, "900 K": 0.24}}, "undoped_carriers_of_each_sign_per_cm3": {"600 K": 1.3e+17, "900 K": 2.3e+18}, "fermi_level_above_the_conduction_band_bottom_eV": {"300 K": [-0.04, 0.04, 0.23, null], "600 K": [-0.13, 0.0, 0.22, null], "900 K": [-0.17, -0.06, 0.2, null]}, "conductivity_mass_in_electron_masses": {"300 K": [0.33, 0.33, 0.36, null], "600 K": [0.34, 0.35, 0.37, null], "900 K": [0.36, 0.36, 0.38, null]}, "seebeck_mass_in_electron_masses": {"300 K": [0.32, 0.33, 0.34, null], "600 K": [0.33, 0.33, 0.34, null], "900 K": [0.34, 0.34, 0.35, null]}, "highest_power_factor_over_relaxation_time_1e10_W_per_m_K2_s": {"300 K": 2.4, "600 K": 6.6, "900 K": 12}, "doping_at_that_power_factor_per_cm3": {"300 K": 2e+19, "600 K": 5e+19, "900 K": 9e+19}, "seebeck_coefficient_at_that_power_factor_microvolt_per_K": {"300 K": -131, "600 K": -132, "900 K": -131}, "gap_of_these_bands_eV": 0.74}, "structure": {"cell": {"a": 3.284, "c": 12.636}, "sites": [["Ag", "2c", "1/3", "2/3", 0.25], ["In", "2a", 0, 0, 0], ["O", "4f", "1/3", "2/3", 0.0851]], "relaxed_in": "r²SCAN", "starting_structure": "a calculated one from the Open Quantum Materials Database"}, "ground_state": {"method": "r²SCAN", "program": "dft", "energy_above_hull_meV_per_atom": 0, "magnetic_order": "none"}, "notes_on_the_results": {"notes": ["The undoped crystal's own electrons and holes change the coefficient by 10 μV/K or more up to 10¹⁹ per cm³ at 900 K, and the second set's often at heavier doping and lower temperature too. Those values hang on the gap, and on giving electrons and holes the same relaxation time. r²SCAN usually makes a gap too narrow. HSE06 gives these bands a gap of 1.64 eV.", "The bands have a gap of 0.74 eV, against a gap of 0.75 eV without spin–orbit coupling.", "The sums count the calculated bands' states within 1.2 eV of the band edges, with BoltzTraP2's limit on the Fermi function's argument (fd._FD_XMAX) set to 60. For the second set, our script finds the mean squared velocity at each energy in bins of 0.005 meV, on up to eight randomly shifted k-meshes.", "BoltzTraP2 interpolated the bands from 419 k-points that symmetry leaves distinct, and misses further points near the edges by about 1 meV. The crystal's lattice planes lie up to 12.6 Å apart, so each k-point near a band edge was put on a line of 12 across the zone, at right angles to those planes. As a check, the sums were repeated with lines of half as many, and with a Fourier series that is smoother from one line to the next, each time with other random shifts. That changes the given tables of Seebeck coefficients and conductivities by 4% or less, with a coefficient's size taken as at least 86 μV/K and at most 500.", "The undoped values hang on the gap, and the coefficient above all on the assumption that electrons and holes have the same relaxation time. At 300 K so few carriers cross the gap that they aren't given.", "A null Seebeck coefficient at one doping is where the Fermi level would lie over 0.5 eV beyond the gap, which wasn't calculated."]}, "run_times": {"this_property": ["r²SCAN+SOC single point with band energies, 3 runs (8 atoms, 243 k-points): from 8 s (bands at 32 k-points) to 12 s (bands at 119 k-points) on 16 vCPUs (AMD EPYC), summing to 31 s.", "r²SCAN+SOC single point with band energies (8 atoms, 243 k-points, bands at 212 k-points): 59 s on 4 vCPUs (Intel Xeon).", "BoltzTraP2, band interpolation and Boltzmann transport, 3 runs (8 atoms, 6 bands): from 12 s (419 irreducible k-points) to 14 s (353 irreducible k-points) on 4 vCPUs (AMD EPYC), summing to 39 s.", "Together these used 15 vCPU-minutes."]}}